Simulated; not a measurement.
{"step": "Ge• + NH₃ → Ge–NH₂ + H", "site": "a dangling bond on Ge, backed by two Si and one Ge", "place": "0.9 Å into the Si₀.₇₅Ge₀.₂₅ from interface 1, relaxed Si₀.₇₅Ge₀.₂₅(001) under SiO₂", "stack": "SiO₂ on relaxed Si₀.₇₅Ge₀.₂₅(001)", "series": ["a molecule that passivates one dangling bond and frees an H atom (at H106, a dangling bond on Ge, backed by two Si and one Ge) in a stack of SiO₂ on relaxed Si₀.₇₅Ge₀.₂₅(001), by the molecule", "the step X• + NH₃ → X–NH₂ + H (X is the site's own atom), at the dangling bonds in a stack of SiO₂ on relaxed Si₀.₇₅Ge₀.₂₅(001)", "X• + NH₃ → X–NH₂ + H (X is the site's own atom), at the dangling bond that H106 leaves in a stack of SiO₂ on relaxed Si₀.₇₅Ge₀.₂₅(001), and in stacks of the same bonding, by the channel's share of Ge"], "model": "The clean cell has 212 atoms and is 11.0 × 11.0 Å in the plane. It repeats 18 Å of Si₀.₇₅Ge₀.₂₅ and 12 Å of amorphous SiO₂, with no vacuum. In the plane the Si₀.₇₅Ge₀.₂₅ has r²SCAN's lattice constant (a = 5.495 Å). The alloy is ordered, but its atoms that bond to the film's anions are all Si, and those that bear H are Ge. Its band edges are those of a 16-atom cell of another order, which in r²SCAN lay within 0.06 eV (about 10% of the gap) of the mean of six random 64-atom ones. The film is one small, fully bonded network of about 2.3 g/cm³, which stands in for the glass. The channel's atoms with one, two and three bonds to O number 5, 2 and 1 at interface 1, and 4, 3 and 2 at interface 2. The cell has the bonds of a model of SiO₂ on relaxed Si₀.₅Ge₀.₅(001). That is one of 48 networks that were annealed by switching bonds under a model of springs, with four H atoms on chosen sorts of site. The learned potential PET-MAD relaxed the lowest, and r²SCAN chose among eight for a low energy, a clean gap, a small field in the channel and a usual density. The cell was aged until 47 anneals and pushes with PET-MAD proposed nothing that r²SCAN put 0.01 eV lower. r²SCAN then relaxed its atoms and its period. A real interface has many local structures, and this is only one. The alloy's order has two planes of pure Si and two of half Ge in turn, which a trend with depth will follow.", "method": "Plane-wave PAW DFT in our DFT code, with waves that fade out about a cutoff of 510 eV and end at 561, the one k-point (¼, ¼, ¼) and 0.01 eV of Gaussian smearing. A model of springs sketched routes for this step, with its possible partners and the sides from which they meet. PET-MAD and another learned potential followed those, and proposed 8 routes. The meta-GGA r²SCAN took a single point at each one's top, and relaxed the ends of the lowest 5, with all atoms free in a fixed lattice. It ran a climbing-image nudged elastic band of five inner images on 2 of them, and the one with about the lowest top is given, with a preference for the named bonds and for low ends. The screened hybrid HSE06 then relaxed that route's ends and band again. The values in the double range-separated hybrid HISS and the long-range corrected hybrid LC-ωPBE are single points on HSE06's structures. The values in r²SCAN+rVV10 and the GGA RPBE are single points on r²SCAN's structures. The periodic images of each stage's fitted dipole are removed by this study's own model of layered dielectrics. Every functional's start, top and end were solved with a search for lower electronic states. This is one step at one site of one model, and another mechanism can be lower. The energies have no vibrations, tunnelling or temperature.", "known_errors": "Against 10 measured activation energies of H₂'s reaction with dangling bonds and of the H's loss, with zero-point terms, HSE06 was 0.35 eV off on average (16% of their size). That missed our marks, but beat predicting no change between like cases. The others' mean misses were: HISS 0.36 eV (17%), r²SCAN 0.39 eV (18%). At the Si and Ge of a channel, its barriers counted from H₂ in the gas were on average 0.33 eV too low (21%), and its energies to free an H atom 0.48 eV too high (18%). Some of the measured barriers count from H₂ dissolved in the oxide, which could move that first error by 0.1 eV (6%) either way. Those are all in Si, SiGe, SiC or SiO₂, and no other material's, passivant's or step's energy was checked. In 162 cases drawn at random, a wider search from another seed found a top over 0.1 eV lower in r²SCAN for 11, by up to 1.05 eV (65% of its barrier). In 124 cases, VASP's r²SCAN barrier on the same structures differed by 0.01 eV on average (0.9%). A site alone was relaxed once from the clean stack's structure, with no search for lower forms. ", "notes": ["In HSE06 and r²SCAN the step between the relaxed ends differs from its name, as Ge102–N213 is bonded at both ends.", "In HSE06 and r²SCAN the H that is given off ends bonded to Si90, and not as a free atom.", "In HSE06, HISS, r²SCAN, r²SCAN+rVV10 and RPBE the start has an electron in the stack's own bands, or on atoms further from the site. Its energy then may depend on this thin cell, so no barrier or reaction energy uses it.", "In LC-ωPBE the start has spin or a change of bonds elsewhere in the stack. Its energy then depends on this thin cell, so no barrier or reaction energy uses it.", "In RPBE the top's final energy lies 0.01 eV under an end's, which stands for it."], "conventions": "The reaction energy is the end's less the start's. Each is this route's own local minimum, with the reactants or the products side by side, and their lowest form can lie well under it. Atoms keep their numbers in the clean stack, but for added ones and the site's own H, which follow those, and z runs across the layers. Each near atom is given in one periodic image, so a bond may cross the cell's edge. An IAO charge is an atom's charge in our DFT code's intrinsic atomic orbitals.", "bonds_in_HSE06": {"broken": ["N213–H216"], "formed": ["Si90–H216"]}, "reverse_barrier_eV": {"HSE06": 0.05, "HISS": 0.12, "LC-ωPBE": 0.14, "r²SCAN": 0.04, "r²SCAN+rVV10": 0.04, "RPBE": 0.0}, "eV over the neutral dangling bond alone and NH₃ in the gas": {"top": {"HSE06": 1.28, "HISS": 1.36, "LC-ωPBE": 1.42, "r²SCAN": 0.98, "r²SCAN+rVV10": 0.72, "RPBE": 1.66}, "end": {"HSE06": 1.23, "HISS": 1.24, "LC-ωPBE": 1.27, "r²SCAN": 0.93, "r²SCAN+rVV10": 0.68, "RPBE": 1.66}}, "paths": {"HSE06": {"distance_along_it_angstrom": [0.0, 0.55, 0.96, 1.49, 1.98, 2.4, 2.82], "uncorrected_energy_eV": [0.0, 0.01, 0.05, 0.42, 1.33, 1.29, 1.28], "lengths_angstrom": {"Si90–H216": [2.97, 2.75, 2.61, 2.19, 1.69, 1.57, 1.55], "N213–H216": [1.02, 1.02, 1.02, 1.09, 1.67, 2.02, 2.21]}}, "r²SCAN": {"distance_along_it_angstrom": [0.0, 0.42, 0.92, 1.35, 1.79, 2.3, 2.68], "uncorrected_energy_eV": [0.0, 0.01, 0.07, 0.51, 1.2, 1.16, 1.15], "lengths_angstrom": {"Si90–H216": [2.87, 2.74, 2.56, 2.14, 1.7, 1.56, 1.55], "N213–H216": [1.02, 1.02, 1.03, 1.14, 1.66, 2.08, 2.24]}}}, "hydrogen's_vibrations_in_r²SCAN": {"moving_atoms_with_all_others_held": ["H216"], "harmonic_modes_per_cm": {"start": [1046, 1154, 3254], "top": [229, 765, 846], "end": [447, 549, 1759]}, "note": "The top's unstable mode needs atoms that are held here, so it isn't among these, and the top's zero-point term keeps a mode too many.", "zero_point_energy_to_add_eV": {"barrier": {"H": -0.224, "D": -0.159}, "reverse_barrier": {"H": -0.057, "D": -0.04}, "reaction_energy": {"H": -0.167, "D": -0.118}}}, "electrons_in_HSE06": {"gap of Si₀.₇₅Ge₀.₂₅, eV": 1.01, "start": {"iao_charges": {"N213": -0.64, "H214": 0.34, "H215": 0.33, "H216": 0.31, "Ge102": 0.17}, "hirshfeld_spins": {"Si70": 0.02, "Si75": 0.02, "Si80": 0.02, "Si66": 0.02}}, "top": {"iao_charges": {"N213": -0.77, "H214": 0.32, "H215": 0.29, "H216": 0.03, "Ge102": 0.24}, "hirshfeld_spins": {"H216": 0.14, "Si97": 0.12, "Si90": 0.11, "N213": 0.11}, "localised orbitals over the valence edge of Si₀.₇₅Ge₀.₂₅": [{"eV": 0.53, "spin": "up", "filling": 1.0, "largest_shares": {"H216": 0.15, "Si82": 0.12, "Si97": 0.12, "Si90": 0.07}}]}, "end": {"iao_charges": {"N213": -0.86, "H214": 0.3, "H215": 0.28, "H216": -0.05, "Ge102": 0.27}, "hirshfeld_spins": {"Si82": 0.18, "H216": 0.14, "Si97": 0.14, "Si90": 0.11}, "localised orbitals over the valence edge of Si₀.₇₅Ge₀.₂₅": [{"eV": 0.01, "spin": "up", "filling": 1.0, "largest_shares": {"Si82": 0.16, "H216": 0.13, "Si97": 0.11, "Si90": 0.08}}, {"eV": 0.96, "spin": "down", "filling": 0.0, "largest_shares": {"Si82": 0.15, "H216": 0.15, "Si97": 0.12, "Si90": 0.07}}]}}, "ends_in_HSE06": {"start": [{"atom": "N213", "bonds_angstrom": {"H214": 1.016, "H215": 1.02, "H216": 1.02, "Ge102": 1.982}, "bond_angles_degrees": [106.9, 107.0, 107.9, 109.6, 110.6, 114.5]}, {"atom": "H214", "bonds_angstrom": {"N213": 1.016}}, {"atom": "H215", "bonds_angstrom": {"N213": 1.02}}, {"atom": "H216", "bonds_angstrom": {"N213": 1.02}}, {"atom": "Ge102", "bonds_angstrom": {"N213": 1.982, "Si105": 2.402, "Si94": 2.408, "Ge91": 2.463}, "bond_angles_degrees": [98.0, 104.4, 107.9, 109.7, 111.3, 123.5]}], "end": [{"atom": "N213", "bonds_angstrom": {"H215": 1.009, "H214": 1.01, "Ge102": 1.853}, "bond_angles_degrees": [107.1, 107.3, 112.4]}, {"atom": "H214", "bonds_angstrom": {"N213": 1.01}}, {"atom": "H215", "bonds_angstrom": {"N213": 1.009}}, {"atom": "H216", "bonds_angstrom": {"Si90": 1.548}}, {"atom": "Ge102", "bonds_angstrom": {"N213": 1.853, "Si105": 2.399, "Si94": 2.406, "Ge91": 2.486}, "bond_angles_degrees": [99.6, 105.4, 107.2, 111.0, 113.8, 119.5]}]}, "near_atoms_in_HSE06_angstrom": {"start": {"H216": [-1.03, -0.59, 0.3], "N213": [-1.64, -0.18, 1.0], "Si90": [1.55, -0.21, -1.12], "H214": [-1.07, 0.09, 1.8], "H215": [-2.3, -0.91, 1.29], "Si97": [0.77, -2.25, -0.04], "Si81": [0.16, 1.22, -2.44], "O155": [0.9, -0.07, 2.56], "Ge102": [-2.72, 1.29, 0.22], "O195": [0.56, -2.34, 1.63], "Si98": [2.92, 1.21, 0.21], "Ge91": [-1.2, 2.72, -1.08], "O189": [2.0, 2.01, 1.36], "Si133": [1.09, 1.51, 2.59], "O158": [-0.42, 2.06, 2.47], "Ge89": [-1.2, -2.91, -1.24], "Si117": [1.61, -1.52, 2.56], "Si86": [-2.62, -1.45, -2.53], "Si94": [-4.06, -0.05, -1.28], "O212": [-3.92, -2.02, 1.13], "Si105": [-3.62, 2.45, 2.11], "O178": [-2.57, -2.34, 3.38], "O209": [-2.53, 3.54, 2.63], "Si141": [-3.48, -3.11, 2.25], "O154": [-2.59, -4.26, 1.54], "Si101": [-5.18, -1.46, 0.16], "O143": [-4.81, 3.18, 1.33]}, "top, those over 0.1 Å from the start": {"H216": [0.0, 0.0, 0.0], "N213": [-1.43, -0.14, 0.87], "Si90": [1.37, -0.17, -0.97], "H214": [-1.13, -0.02, 1.82], "H215": [-1.83, -1.06, 0.78], "Si97": [0.78, -2.33, 0.03], "O155": [1.0, -0.09, 2.63], "Ge102": [-2.63, 1.18, 0.29]}, "end, those over 0.1 Å from the start": {"H216": [0.36, 0.27, 0.04], "N213": [-1.58, -0.3, 0.93], "Si90": [1.45, -0.11, -1.0], "H214": [-1.1, -0.1, 1.79], "H215": [-2.21, -1.06, 1.11], "O155": [0.98, -0.08, 2.64], "Ge102": [-2.6, 1.13, 0.33], "O189": [2.07, 2.03, 1.44], "O212": [-3.97, -2.13, 1.09]}}, "other_routes_in_r²SCAN": ["Its top lies 0.56 eV over the given one's."], "run_times": ["r²SCAN relaxation in our DFT code (212 atoms): 55 s on 16 vCPUs (AMD EPYC).", "r²SCAN single point with a search for lower states in our DFT code, 2 runs (211 to 212 atoms): 92 to 304 s each on 16 vCPUs (AMD EPYC, Intel Xeon).", "sketches of the reaction's routes from a model of springs: 4 s on 2 vCPUs (Intel Xeon).", "searches for saddles and their ends with a learned potential, and not DFT (215 atoms): 44 s on one shared H100.", "r²SCAN single point in our DFT code, 8 runs (215 atoms): 67 to 282 s each on 16 vCPUs (AMD EPYC, Intel Xeon, Intel Xeon 6975P-C).", "r²SCAN relaxation of a reaction's end in our DFT code, 17 runs (211 to 215 atoms): 92 to 635 s each on 16 vCPUs (AMD EPYC, AMD EPYC 9755, Intel Xeon, Intel Xeon 6975P-C).", "search of the reaction's routes with the learned potential PET-MAD (215 atoms): 1,014 s on 16 vCPUs (AMD EPYC).", "r²SCAN elastic band in our DFT code, 2 runs (215 atoms): 2,025 to 4,081 s each on 16 vCPUs (Intel Xeon).", "r²SCAN single point with a search for lower states in our DFT code, 3 runs (215 atoms): 12 to 13 s each on one H100.", "HSE06 relaxation in our DFT code (212 atoms): 258 s on 16 vCPUs (AMD EPYC).", "HSE06 single point with a search for lower states in our DFT code (212 atoms): 30 s on one H200.", "HSE06 relaxation of a reaction's end in our DFT code, 3 runs (211 to 215 atoms): 19 to 25 s each on one H100.", "HSE06 elastic band in our DFT code (215 atoms): 188 s on one H100.", "HSE06 single point with a search for lower states in our DFT code, 4 runs (211 to 215 atoms): 30 to 42 s each on one H100.", "HISS single point with a search for lower states in our DFT code, 4 runs (211 to 215 atoms): 45 to 60 s each on one H100.", "HISS single point with a search for lower states in our DFT code (212 atoms): 56 s on one H200.", "RPBE single point with a search for lower states in our DFT code, 3 runs (215 atoms): 13 s each on one H100.", "RPBE single point with a search for lower states in our DFT code, 2 runs (211 to 212 atoms): 79 to 90 s each on 16 vCPUs (AMD EPYC).", "r²SCAN+rVV10 single point with a search for lower states in our DFT code, 3 runs (215 atoms): 14 to 15 s each on one H100.", "r²SCAN+rVV10 single point with a search for lower states in our DFT code, 2 runs (211 to 212 atoms): 133 to 186 s each on 16 vCPUs (AMD EPYC, Intel Xeon).", "LC-ωPBE single point with a search for lower states in our DFT code, 5 runs (211 to 215 atoms): 63 to 90 s each on one H100.", "r²SCAN displacements of hydrogen in our DFT code, 3 runs (215 atoms): 346 to 664 s each on 16 vCPUs (Intel Xeon 6975P-C, Intel Xeon Platinum 8375C)."]}